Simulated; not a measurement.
{"formula": "ZrMo2", "space_group": "Fd-3m", "property": "optical response and colour of a metal", "method": {"name": "r²SCAN", "program": "dft", "known_error": "In our tests on 21 metals, its reflectance near 633 nm missed the measured one by 4 percentage points in the median, but by 19 to 28 in copper, TiN and AuAl₂, and in an earlier test by 38 in VN."}, "notes": ["The spectrum is that of independent particles, without local fields or spin–orbit coupling. The free electrons' damping isn't calculated, but taken as 0.1 eV. The transitions between bands are smeared by 0.1 eV, and their lifetimes, which would smooth peaks and dips, are left out.", "A reflectance is a flat surface's at normal incidence, and the colour is that of its mirror reflection in daylight. They and ε are means over polarisations. The film is free-standing and has that mean ε, and the sunlight is AM1.5G. The sphere is far smaller than the wavelength, and a value for a range is a mean over photon energy.", "The lowest plasmon is taken as the first energy at which ε₁ rises through zero with an ε₂ under 2, or under 5 if that zero is sharp. The strongest peak of energy loss can lie far higher. Over 8 eV ε₁ often grazes zero, so the plasmon can be many eV wide, and another zero could have counted. Its energy hasn't been tested against measurement."], "caution": "The crystal's structure or ground state is in some doubt; see the notes after the results.", "values": {"unscreened_plasma_energy_of_free_electrons_eV": 5.08, "lowest_plasmon_eV": 10.47, "interband_onset_eV": null, "reflectance_percent": {"450 nm": 63, "550 nm": 65, "633 nm": 64, "650 nm": 64}, "permittivity_at_633_nm": {"ε1": 0.14, "ε2": 41}, "interband_ε2": {"0.5 eV": 32, "0.75 eV": 25, "1 eV": 44, "1.25 eV": 45, "1.5 eV": 52, "2 eV": 40, "3 eV": 22, "5 eV": 15}, "colour_CIELAB": {"L*": 84, "a*": -1, "b*": 1, "C*": 1}, "sunlight_absorbed_by_an_opaque_piece_percent": 36, "daylight_through_a_10_nm_film_percent": 11, "absorption_of_a_small_sphere_in_water_um2_per_um3": {"400 to 700 nm": 8.9, "700 to 1350 nm": 2.6}, "mean_interband_ε2_from_800_to_2500_nm": 39}, "structure": {"origin_choice": 2, "cell": {"a": 7.597}, "sites": [["Zr", "8a", 0.125, 0.125, 0.125], ["Mo", "16d", 0.5, 0.5, 0.5]], "relaxed_in": "r²SCAN", "starting_structure": "a measured one from the Crystallography Open Database"}, "ground_state": {"method": "r²SCAN", "program": "dft", "energy_above_hull_meV_per_atom": 0, "magnetic_order": "none"}, "notes_on_the_results": {"notes": ["The mean ε₁ first rises through zero at 0.72 eV, but with an ε₂ of 32 that is too damped to count as a plasmon. The lowest zero that is sharp, or has little loss, is the plasmon at 10.47 eV.", "Up to 8 eV, the mean ε₂ of the transitions between bands has local peaks of 52 at 1.5 eV and 17 at 5.2 eV. It is already over 1 at 0.3 eV, the lowest energy that is looked at, so no onset is given. A clear window, in which it stays under 1 just above the plasmon, is looked for only where the plasmon lies under 5 eV.", "Between 0.5 and 5 eV, a small sphere of it in water absorbs with its most prominent peak at 4.44 eV, where its cross-section for each volume is 43 μm² per μm³ and ε is −2.7 + 11i. The sphere's plasmon needs ε₁ near −3.5 and a small ε₂.", "The remaining notes are on the crystal's structure and ground state.", "Learned potentials relaxed some other structures of this formula and put them higher, and DFT didn't calculate them, so one may still be lower."]}, "run_times": {"this_property": ["r²SCAN single point with independent-particle optics (6 atoms, 8×8×8 k-mesh, 63 empty bands): 2.4 min on 4 vCPUs (Intel Xeon)."]}}